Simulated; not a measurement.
{"formula": "Sc2Pd2Ga", "space_group": "Immm", "property": "Bader charges", "method": {"name": "r²SCAN, with Bader's analysis of the density", "program": "our DFT code", "known_error": "In our tests on over 100 crystals, our DFT code's and VASP's mean charges of an element differed by 0.01 e in the median, and by about 0.3 e at most, in perchlorates, where our DFT code's match a calculation with all the electrons."}, "notes": ["A Bader charge is not an oxidation state: in a salt it's usually smaller, and in an alloy it also counts how the atoms share the space.", "Our own script averages the atoms' charges, and gives any maximum of the density on a bond between two like atoms of a non-metal or metalloid to those atoms.", "Electrons between the atoms, as in an electride, count as an atom's unless the density has a maximum there."], "structure": {"cell": {"a": 4.286, "b": 5.471, "c": 7.712}, "sites": [["Sc", "4i", 0, 0, 0.2997], ["Pd", "4g", 0, 0.2622, 0], ["Ga", "2b", 0, 0.5, 0.5]], "relaxed_in": "r²SCAN", "starting_structure": "a calculated one from the Alexandria database"}, "values": {"mean_charges_e": {"Sc": 1.58, "Pd": -1.41, "Ga": -0.34}, "mean_basin_volumes_Å3": {"Sc": 11.7, "Pd": 23.7, "Ga": 19.7}}, "ground_state": {"method": "r²SCAN", "program": "our DFT code", "energy_above_hull_meV_per_atom": 55, "magnetic_order": "none"}, "run_times": {"this_property": ["Our DFT code, r²SCAN single point with Bader charges (5 atoms, 1,152 k-points): 24 s on 4 vCPUs (AMD EPYC)."]}}